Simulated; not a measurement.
{"material": "amorphous Ge₂₆Se₅₆S₁₈", "family": "selector and phase-change alloys", "design": {"base": "Se", "second": "S", "second_percent": 18, "third": "Ge", "third_percent": 26, "fourth": null, "fourth_percent": 0}, "nominal_atomic_percent": {"Ge": 26.0, "S": 18.0, "Se": 56.0}, "method": "One cell of this glass, which learned potentials quenched from the melt and DFT then relaxed. One cell's values scatter about the glass's. The melts were cooled under a load, which was chosen to bring six trial glasses near their measured densities. So fast a quench leaves more disorder than a real glass has, and the composition may really crystallise or unmix. VASP then calculated the cells in r²SCAN+rVV10 at one k-point, without spin. A cell counts as relaxed if no force is over 0.15 eV/Å. A learned potential proposes how the ions follow a strain or a field, and directions in which it slides are pinned. That can leave one cell's modulus a fifth too high. The moduli are Voigt's averages, an upper bound. Neighbours are counted within 0.4 Å of the sum of their covalent radii but not across four-membered rings, and their means are over the atoms. The mean bond length averages each kind of bond's median. The formation energy is from the elements' crystals and molecules, whose runs had their own cutoff and k-meshes, with no correction. The electrons' responses are plain r²SCAN's. The spectrum is of independent electrons on a finer mesh, with the empty bands raised by HSE06's shift. Tauc's line is fitted where α is 100,000 to 400,000 per cm. The index is at 1550 nm, from that spectrum alone. The index leaves out the defects' absorption, below the Tauc gap or under 0.25 eV in r²SCAN. A nearly gapless cell's index can be a fifth from the others'.", "check_against_measurements": {"summary": "Against measurements on chalcogenide films and glasses, this method's mean error, and its root-mean-square error in a change, were: density 3% low and 4% (32 cases, and 1 with no value); Young's modulus 14% low and 20% (32 cases); index 7% high and 11% (18 cases); dielectric constant κ 4% high and 24% (8 cases, and 2 with no value); Tauc gap 22% low and 29% (27 cases). Over amorphous materials of all sorts, they were 1% high and 2% for 50 bond lengths, and 1% high and 13% for 53 coordination numbers. Between like materials the Tauc gap did no better than predicting no change. There were too few cases to judge dielectric constant κ. No formation energy or thermal conductivity was compared.", "properties": {"density": {"bar": "met", "least_change_taken_as_resolved": "10%"}, "Young's modulus": {"bar": "missed, with an error in a change of 20%, against a bar of 13% and 44% for predicting no change", "least_change_taken_as_resolved": "22%"}, "refractive index": {"bar": "missed, with an error in a change of 11%, against a bar of 3.5% and 22% for predicting no change", "least_change_taken_as_resolved": "13%"}, "mean bond length": {"bar": "missed, with an error in a change of 2.7% among films, against a bar of 2% and 22% for predicting no change", "least_change_taken_as_resolved": "4%"}, "mean coordination number": {"bar": "missed, with an error in a change of 13% (15% among films), against a bar of 10% and 69% for predicting no change", "least_change_taken_as_resolved": "17%"}}, "failed": {"Tauc gap, between like materials": "an error in a change of 29%, against a bar of 9% and 24% for predicting no change"}}, "atoms_in_the_cell": {"Ge": 26, "S": 18, "Se": 56}, "density_g_per_cm3": 3.854, "youngs_modulus_gpa": 13.74, "mean_coordination": 2.52, "mean_bond_length_angstrom": 2.338, "formation_energy_ev_per_atom": -0.168, "static_dielectric_constant": 7.992, "refractive_index": 2.389, "tauc_gap_ev": 1.899, "bulk_modulus_gpa": 11.101, "shear_modulus_gpa": 5.31, "electronic_dielectric_constant": 5.689, "hse06_gap_between_levels_at_gamma_ev": 1.244, "failures": [], "structure_from_the_learned_potential": {"cubic_cell_side_angstrom": 14.248, "positions_angstrom": {"Ge": [[6.35, 8.055, 4.581], [10.602, 11.346, 11.011], [13.45, 12.514, 9.308], [1.814, 3.251, 11.793], [9.87, 1.95, 14.108], [4.817, 0.577, 6.028], [7.704, 12.113, 9.281], [1.575, 6.437, 10.199], [12.62, 9.016, 4.741], [3.771, 8.144, 12.39], [0.955, 6.581, 4.093], [6.25, 11.291, 6.347], [1.815, 10.529, 0.075], [3.56, 2.112, 3.104], [7.227, 7.386, 13.492], [3.801, 2.353, 13.795], [0.027, 0.843, 3.703], [11.277, 0.985, 2.977], [3.092, 1.859, 8.764], [13.847, 12.263, 5.871], [5.573, 0.005, 1.272], [8.978, 5.038, 13.037], [8.374, 13.894, 1.838], [9.594, 7.288, 5.579], [12.028, 5.811, 3.655], [6.237, 1.097, 9.466]], "S": [[4.205, 0.522, 10.119], [3.425, 11.155, 11.314], [11.808, 7.955, 2.967], [1.035, 13.249, 4.45], [0.051, 7.813, 9.353], [6.638, 0.87, 7.283], [5.058, 2.391, 4.727], [4.914, 10.075, 12.198], [8.412, 6.145, 0.66], [6.778, 12.38, 1.486], [8.486, 11.051, 6.199], [5.451, 7.707, 2.567], [3.585, 7.359, 10.272], [5.701, 11.595, 8.495], [3.985, 3.652, 11.979], [5.148, 9.388, 5.894], [7.071, 1.412, 2.132], [9.614, 13.996, 14.205]], "Se": [[11.243, 4.639, 7.441], [14.067, 10.702, 1.393], [1.449, 12.003, 8.99], [7.958, 2.913, 13.115], [8.015, 6.856, 7.295], [1.454, 1.893, 13.677], [3.117, 5.947, 4.921], [12.203, 10.488, 9.534], [8.532, 8.716, 3.981], [13.615, 5.47, 5.398], [13.034, 4.655, 1.856], [4.388, 3.622, 1.454], [6.53, 5.96, 5.711], [7.524, 13.871, 10.835], [9.577, 9.769, 0.669], [10.089, 2.639, 7.881], [9.767, 13.551, 3.681], [10.711, 13.741, 10.948], [12.434, 6.89, 10.15], [9.917, 5.169, 4.464], [7.463, 9.706, 14.062], [12.632, 4.697, 9.351], [3.436, 14.143, 2.299], [8.16, 6.582, 11.443], [0.96, 10.679, 7.074], [13.147, 0.382, 1.625], [11.462, 8.222, 6.679], [3.572, 10.632, 1.684], [0.747, 8.941, 4.532], [11.344, 4.836, 12.994], [9.198, 12.668, 7.546], [5.144, 12.788, 4.851], [13.071, 13.772, 11.256], [5.174, 0.501, 13.268], [3.415, 8.52, 2.736], [4.978, 6.656, 13.74], [11.651, 2.537, 12.637], [6.777, 3.373, 9.881], [10.19, 2.876, 2.034], [12.1, 11.31, 4.551], [11.302, 10.226, 13.183], [12.408, 1.681, 4.921], [8.529, 10.308, 10.591], [1.929, 5.013, 8.145], [0.674, 5.307, 12.069], [2.886, 6.921, 7.002], [4.123, 4.017, 8.442], [12.836, 13.781, 7.401], [9.128, 2.953, 9.975], [0.678, 6.098, 1.777], [1.39, 2.764, 3.743], [1.593, 8.436, 13.234], [2.322, 12.334, 12.851], [2.588, 0.645, 6.843], [0.998, 2.275, 9.775], [12.486, 11.93, 0.244]]}}, "structure_relaxed_by_dft": {"cubic_cell_side_angstrom": 14.371, "positions_angstrom": {"Ge": [[6.407, 8.145, 4.617], [10.65, 11.592, 10.999], [13.553, 12.823, 9.41], [1.873, 3.256, 11.756], [9.984, 1.973, 14.236], [4.859, 0.562, 5.985], [7.787, 12.242, 9.259], [1.445, 6.531, 10.261], [12.724, 9.082, 4.904], [3.702, 8.166, 12.5], [0.947, 6.604, 4.366], [6.285, 11.434, 6.33], [1.733, 10.455, 0.171], [3.593, 2.045, 3.037], [7.25, 7.429, 13.506], [3.82, 2.328, 13.803], [0.024, 0.803, 3.675], [11.361, 0.908, 2.94], [3.335, 1.975, 8.761], [13.992, 12.43, 5.977], [5.609, 14.327, 1.193], [9.023, 5.055, 13.131], [8.442, 13.983, 1.771], [9.643, 7.331, 5.624], [12.133, 5.891, 3.778], [6.387, 1.186, 9.277]], "S": [[4.429, 0.515, 10.071], [3.231, 11.181, 11.52], [11.922, 8.049, 3.095], [1.037, 13.353, 4.472], [0.014, 8.218, 9.917], [6.769, 0.64, 7.13], [5.1, 2.35, 4.632], [4.779, 10.139, 12.366], [8.408, 6.218, 0.597], [6.85, 12.46, 1.388], [8.531, 11.161, 6.17], [5.456, 7.79, 2.603], [3.527, 7.355, 10.419], [5.786, 11.654, 8.509], [4.065, 3.628, 12.001], [5.208, 9.499, 5.904], [7.116, 1.371, 2.06], [9.742, 14.124, 14.286]], "Se": [[11.266, 4.845, 7.79], [14.035, 10.623, 1.407], [1.456, 12.342, 9.109], [8.042, 2.903, 13.224], [8.054, 6.902, 7.327], [1.473, 1.913, 13.681], [3.1, 5.95, 5.148], [12.341, 10.764, 9.607], [8.609, 8.753, 3.99], [13.638, 5.538, 5.598], [13.221, 4.742, 2.0], [4.422, 3.554, 1.381], [6.538, 6.051, 5.759], [7.665, 14.05, 10.746], [9.681, 9.868, 0.458], [10.677, 2.644, 8.29], [9.843, 13.577, 3.611], [10.674, 13.995, 10.936], [12.498, 7.197, 10.565], [9.998, 5.217, 4.508], [7.568, 9.778, 13.977], [12.642, 5.034, 9.75], [3.465, 14.192, 2.236], [8.177, 6.552, 11.484], [0.958, 10.903, 7.282], [13.245, 0.312, 1.605], [11.473, 8.29, 6.794], [3.457, 10.651, 1.805], [0.723, 8.979, 4.816], [11.366, 4.922, 13.488], [9.302, 12.741, 7.512], [5.092, 12.847, 4.822], [13.059, 14.135, 11.301], [5.192, 0.442, 13.308], [3.412, 8.543, 2.886], [5.003, 6.748, 13.865], [11.836, 2.709, 12.915], [7.183, 3.367, 9.602], [10.247, 2.823, 2.079], [12.219, 11.395, 4.748], [11.425, 10.312, 13.088], [12.507, 1.621, 4.882], [8.648, 10.432, 10.561], [1.599, 5.3, 8.244], [0.676, 5.27, 12.135], [3.003, 6.973, 7.228], [4.676, 3.749, 8.293], [12.949, 14.005, 7.424], [9.476, 2.842, 10.303], [0.697, 6.22, 2.005], [1.394, 2.724, 3.59], [1.556, 8.355, 13.492], [2.19, 12.324, 13.128], [2.702, 0.617, 6.906], [1.152, 2.213, 9.769], [12.65, 11.929, 0.108]]}}, "run_times": ["melt and quench on a learned NEP in LAMMPS, and an anneal on PET-MAD-S 1.6, 6 runs (100 atoms): 923 to 1,326 s each on 4 vCPUs (AMD EPYC).", "r²SCAN+rVV10 relaxation in VASP, 6 runs (100 atoms): 472 to 1,342 s each on 16 vCPUs (AMD EPYC, Intel Xeon).", "r²SCAN response to a field in VASP, 4 runs (100 atoms): 1,798 to 3,362 s each on 16 vCPUs (AMD EPYC).", "r²SCAN+rVV10 force constants in VASP, 4 runs (100 atoms): 703 to 789 s each on 16 vCPUs (AMD EPYC, Intel Xeon).", "r²SCAN+rVV10 elastic constants in VASP, 6 runs (100 atoms): 1,099 to 2,367 s each on 16 vCPUs (AMD EPYC, Intel Xeon).", "HSE06 levels in VASP, 4 runs (100 atoms): 180 to 263 s each on 16 vCPUs (AMD EPYC).", "r²SCAN optical spectrum in VASP, 4 runs (100 atoms): 583 to 1,113 s each on 16 vCPUs (AMD EPYC, Intel Xeon)."]}